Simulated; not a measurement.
{"formula": "ErRh3Si2", "space_group": "P6/mmm", "property": "orbital make-up of the electronic states", "method": {"name": "r²SCAN, with Löwdin's projections of the states", "program": "our DFT code", "known_error": "In our tests on 61 crystals, our DFT code and VASP agreed within 0.05 eV on a centre and 1 point on a share nine times in ten, but another choice of orbitals often changes a share by 10 to 60% of itself, and typically moves a centre by 0.1 eV, or by 0.3 for an early metal's d and 0.7 for a metal's p."}, "notes": ["Our DFT code projects the states on free atoms' orbitals, made orthogonal by Löwdin's method, and our own script averages over energy, so counts and shares are approximate.", "A shell's centre is the mean energy of the middle 80% of its filled states, over all its element's atoms, and its marks are the means around their 10% and 90% points. Its count includes its share of the bonds, so a formally empty shell has one too.", "Energies are from the Fermi level, and states are counted down to −12 eV, or −17 for Er 5d and Si 3p. A shell may have gaps between its marks, so its centre is a mean and needn't be a level. Weight in a distant band can pull a mark far out, and the centre too.", "Densities of states are of both spins, and are converged to about 5%, except beside narrow peaks and in dips. Those at the Fermi level are averaged over about 0.1 eV, so beside a steep edge they take in its tail.", "The rest of the states lies in shells that aren't named, such as most elements' outer s, or in no orbital, as between the atoms. Most metals' empty p shells aren't projected on, so their neighbours' counts and shares take in part of that weight.", "The d shell of Er is wide enough to take in part of the neighbours' states, so its weight in the filled states and at the Fermi level can be too high.", "The remaining notes are on the crystal's structure and ground state.", "A real form can lie above another if it is made at high pressure or temperature. DFT can also misrank two forms, as r²SCAN puts rutile above anatase, and hcp Co above bcc.", "Er is calculated as trivalent, with its 4f electrons held in the core, so their moment and levels are left out. Its PAW file is pslibrary's, regenerated with an added f projector that was set by agreement with VASP."], "caution": "The crystal's structure or ground state is in some doubt; see the notes after the results.", "structure": {"cell": {"a": 5.468, "c": 3.638}, "sites": [["Er", "1a", 0, 0, 0], ["Rh", "3g", 0.5, 0, 0.5], ["Si", "2c", "1/3", "2/3", 0]], "relaxed_in": "r²SCAN", "starting_structure": "a calculated one from the Materials Project"}, "values": {"filled_shells": {"Er 5d": {"electrons_per_atom": 2.0, "centre_eV": -2.92, "lower_mark_eV": -7.5, "upper_mark_eV": -0.6}, "Rh 4d": {"electrons_per_atom": 8.4, "centre_eV": -3.25, "lower_mark_eV": -5.9, "upper_mark_eV": -1.3}, "Si 3p": {"electrons_per_atom": 2.7, "centre_eV": -4.45, "lower_mark_eV": -6.8, "upper_mark_eV": -1.2}}, "states_at_the_fermi_level_per_eV_per_atom": 0.25, "mean_states_per_eV_per_atom_in_ranges_from_the_fermi_level": {"−1.5 to 0 eV": 0.51, "−0.3 to 0 eV": 0.27, "0 to 0.3 eV": 0.25, "0 to 1.5 eV": 0.5}, "shares_at_the_fermi_level_percent": {"Rh 4d": 41, "Si 3p": 27, "Er 5d": 18, "the rest": 14}, "states_at_the_fermi_level_per_eV_per_atom_of_its_element": {"Er 5d": 0.27, "Rh 4d": 0.2, "Si 3p": 0.2}}, "ground_state": {"method": "r²SCAN", "program": "our DFT code", "energy_above_hull_meV_per_atom": 55, "magnetic_order_without_4f_moments": "none"}, "notes_on_the_results": {"notes": ["Within 1.5 eV of the Fermi level the density of states, per eV and atom and averaged over about 0.1 eV, is highest (1.07) at the lower end of that range. Within 1.5 eV of the Fermi level it is lowest (0.23) at +0.05 eV.", "The remaining notes are on the crystal's structure and ground state.", "The crystal lies 55 meV per atom above another structure of this formula, one from the Materials Project in space group Imma."]}, "run_times": {"this_property": ["Our DFT code, r²SCAN single point with density of states (6 atoms, 640 k-points, 3,528-point k-mesh for the density of states): 25 s on 4 vCPUs (AMD EPYC)."]}}